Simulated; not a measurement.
{"formula": "SrVO2(PO4)", "space_group": "P2_1/c", "property": "elastic stiffness", "method": {"name": "r²SCAN, from the stresses under strains of about 1% with the atoms relaxed, at 0 K", "program": "dft", "known_error": "In our tests of r²SCAN on semiconductors and insulators without moments, the bulk modulus was typically 6% from the measured one (167 crystals), and the shear modulus 4%, mostly too high (57)."}, "notes": ["The constants are the independent ones, in Voigt's notation, with x along a and y in the plane of a and b.", "The first three moduli are a polycrystal's, as Hill's means of Reuss's and Voigt's bounds, and they give the sound speeds and the Debye temperature. The hydrostatic bulk modulus is a single crystal's, in the limit of zero pressure. The minimum conductivity is Cahill's estimate of what vibrations alone would carry in the same solid fully disordered, at high temperature, and isn't the crystal's.", "An elastically stable crystal can still have unstable vibrations.", "The remaining notes are on the crystal's structure and ground state.", "In our tests on thirteen oxides of pentavalent V, the gap in r²SCAN was from 13% narrower than the measured one to 30% wider, and more often wider."], "values": {"bulk_modulus_GPa": 83.9, "shear_modulus_GPa": 38.5, "young_modulus_GPa": 100, "poisson_ratio": 0.3, "elastically_stable": true, "elastic_constants_GPa": {"C11": 88.4, "C12": 57.1, "C13": 64.0, "C22": 180, "C23": 66.8, "C33": 154, "C44": 48.6, "C55": 38.8, "C66": 36.7, "C15": 0.4, "C25": -13.4, "C35": 1.9, "C46": -3.2}, "density_g_per_cm3": 3.86, "hydrostatic_bulk_modulus_GPa": 79.1, "bulk_modulus_bounds_GPa": [79.1, 88.6], "shear_modulus_bounds_GPa": [36.5, 40.4], "universal_anisotropy_index": 0.66, "bulk_over_shear_modulus": 2.18, "young_moduli_along_x_y_z_GPa": [55.9, 132, 102], "linear_compressibilities_along_x_y_z_per_TPa": [8.43, 2.16, 2.05], "longitudinal_sound_speed_km_per_s": 5.92, "transverse_sound_speed_km_per_s": 3.16, "mean_sound_speed_km_per_s": 3.53, "debye_temperature_K": 450, "minimum_lattice_thermal_conductivity_W_per_m_K": 1.3}, "structure": {"cell": {"a": 5.492, "b": 9.799, "c": 8.493, "beta": 91.08}, "sites": [["Sr", "4e", 0.1468, 0.1875, 0.425], ["V", "4e", 0.338, 0.59, 0.4116], ["P", "4e", 0.3362, 0.608, 0.7851], ["O", "4e", 0.0819, 0.6349, 0.3293], ["O", "4e", 0.1185, 0.5781, 0.8851], ["O", "4e", 0.257, 0.6617, 0.6182], ["O", "4e", 0.3106, 0.0735, 0.9672], ["O", "4e", 0.4739, 0.0311, 0.2702], ["O", "4e", 0.4924, 0.2169, 0.6411]], "relaxed_in": "r²SCAN", "starting_structure": "a measured one from the Crystallography Open Database"}, "ground_state": {"method": "r²SCAN", "program": "dft", "energy_above_hull_meV_per_atom": 0, "magnetic_order": "none"}, "run_times": {"this_property": ["r²SCAN relaxation in a fixed cell for the elastic constants, 9 runs (36 atoms, 54 k-points): from 27 s (4 steps) to 98 s (7 steps) on 16 vCPUs (AMD EPYC), summing to 8.2 min."]}}